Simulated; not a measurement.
{"formula": "BiAlCrO6", "space_group": "P4_2nm", "property": "lattice thermal conductivity", "of": {"temperature_K": 300}, "method": {"name": "the phonons' Boltzmann equation with three-phonon, four-phonon and isotope scattering but none by spins, and wave-like tunnelling between branches, on forces from r²SCAN", "program": "The DFT code, phono3py 4.13 and FourPhonon 1.3, with our own scripts for the force constants", "known_error": "In our test of r²SCAN near 300 K on 44 crystals that are bonded in three dimensions, it lay typically 13% above single crystals' measured values and 50% above polycrystals', and one in ten was off by a factor of 2. None of those was a metal or a magnet, or held hydrogen."}, "notes": ["The crystal is taken as perfectly ordered, and any mixing of its elements on one kind of site, as in a solid solution, would usually lower the conductivity, and greatly if their masses differ widely.", "The conductivity is a mean over directions, for the perfect lattice as it is at 0 K, whether or not that survives to this temperature.", "The force constants were fitted to the forces in 40 randomly displaced supercells, with Born charges found by perturbation theory with PBEsol+U, on the crystal as relaxed in that, with a U of 2.8 eV on Cr.", "The forces are those of the antiferromagnetic state that was calculated, at 0 K. Heat that the spins carry is left out, and so is their scattering of phonons. That scattering would lower the lattice's part, above all where the spins are disordered. In our test at 300 K, MnF₂, MnO and MnTe, and NiO and Fe₂O₃ with a U, came out at 0.7 to 1.4 times their measured conductivities, but Cr₂O₃ at 3.4 times.", "The strongest bonds set the cubic forces' share, which says little of a loosely held atom.", "The carriers' medians are weighted by the heat that each mode carries, and that of the free path needn't be the product of the other two. These medians follow whichever modes still carry the heat, so more scattering can raise them.", "Branches are counted from the lowest at each wavevector.", "The phonons' mesh has 405 wavevectors, and a listed mode's share of the heat is that of all its equivalent wavevectors together. The modes nearest Γ also stand for the longer waves that the mesh misses, so their shares, and those of the lowest frequencies, depend on the mesh.", "Tunnelling between branches is in the conductivity, and is left out of the shares of the heat and of the medians.", "The heat capacity and the diffusivity too are the vibrations' alone.", "Wavevectors q are in the reciprocal axes of the conventional cell.", "The vibrations are calculated without spin–orbit coupling, which can shift them with such heavy atoms.", "The remaining notes are on the crystal's structure and ground state.", "r²SCAN can choose the wrong magnetic order, or give one to a crystal that really has none."], "caution": "The crystal's structure or ground state is in some doubt; see the notes after the results.", "values": {"conductivity_W_per_m_K": 9.4, "conductivity_by_axis_W_per_m_K": {"a": 9.3, "b": 9.3, "c": 9.5}, "isotopically_pure_conductivity_W_per_m_K": 9.4, "conductivity_in_100_nm_grains_W_per_m_K": 5.8, "conductivity_by_axis_within_one_100_nm_grain_W_per_m_K": {"a": 6.2, "b": 6.2, "c": 5.0}, "frequency_below_which_heat_is_carried_in_100_nm_grains_cm-1": {"50%": 95, "90%": 293}, "percent_of_heat_by_the_lowest_three_branches_in_100_nm_grains": 55, "lattice_thermal_diffusivity_mm2_per_s": 3.3, "isochoric_heat_capacity_MJ_per_m3_K": 2.87, "heat_carriers": {"median_free_path_nm": 50, "median_speed_km_per_s": 3.2, "median_lifetime_ps": 14, "percent_of_heat_capacity_that_carries_half_the_heat": 0.69}, "frequency_below_which_heat_is_carried_cm-1": {"50%": 73, "90%": 221}, "percent_of_heat_by_frequency_cm-1": {"0 to 50": 22, "50 to 100": 46, "100 to 150": 17, "150 to 200": 3, "200 to 250": 3, "250 to 300": 3, "300 to 350": 2, "over 350": 3}, "percent_of_heat_by_branch": {"1": 26, "2": 18, "3": 24, "4": 5, "5": 9, "6": 2, "7 to 54": 15}, "modes_that_carry_the_most_heat": [{"branch": 3, "at": "q = (0, 0, 1/5)", "equivalent_wavevectors": 2, "frequency_cm-1": 57, "speed_km_per_s": 7.5, "lifetime_ps": 80, "percent_of_heat": 8.9}, {"branch": 3, "at": "q = (1/9, 0, 0)", "equivalent_wavevectors": 4, "frequency_cm-1": 51, "speed_km_per_s": 5.9, "lifetime_ps": 33, "percent_of_heat": 5.4}, {"branch": 3, "at": "q = (1/9, 0, 1/5)", "equivalent_wavevectors": 8, "frequency_cm-1": 73, "speed_km_per_s": 5.5, "lifetime_ps": 19, "percent_of_heat": 4.2}, {"branch": 1, "at": "q = (1/9, 0, 0)", "equivalent_wavevectors": 4, "frequency_cm-1": 29, "speed_km_per_s": 3.5, "lifetime_ps": 68, "percent_of_heat": 3.9}, {"branch": 1, "at": "q = (1/9, 0, 1/5)", "equivalent_wavevectors": 8, "frequency_cm-1": 40, "speed_km_per_s": 3.5, "lifetime_ps": 43, "percent_of_heat": 3.9}, {"branch": 2, "at": "q = (1/9, 0, 0)", "equivalent_wavevectors": 4, "frequency_cm-1": 44, "speed_km_per_s": 5.0, "lifetime_ps": 22, "percent_of_heat": 2.6}, {"branch": 2, "at": "q = (1/9, 0, 1/5)", "equivalent_wavevectors": 8, "frequency_cm-1": 49, "speed_km_per_s": 4.3, "lifetime_ps": 18, "percent_of_heat": 2.6}, {"branch": 1, "at": "q = (1/9, 1/9, 0)", "equivalent_wavevectors": 4, "frequency_cm-1": 30, "speed_km_per_s": 2.5, "lifetime_ps": 95, "percent_of_heat": 2.2}], "heat_capacity_weighted_anharmonic_linewidth_percent_of_frequency": 1.5, "cubic_forces_at_classical_thermal_displacements_percent_of_harmonic": 13, "four_phonon_percent_of_heat_carrying_phonons_scattering": 3, "tunnelling_percent_of_conductivity": 5}, "structure": {"cell": {"a": 4.56, "c": 9.142}, "sites": [["Bi", "2a", 0, 0, 0], ["Al", "2a", 0, 0, 0.3347], ["Cr", "2a", 0, 0, 0.6682], ["O", "4c", 0.1783, 0.1783, 0.4993], ["O", "4c", 0.206, 0.206, 0.1798], ["O", "4c", 0.2043, 0.2043, 0.8205]], "relaxed_in": "r²SCAN", "starting_structure": "a calculated one from the Alexandria database"}, "ground_state": {"method": "r²SCAN", "program": "dft", "energy_above_hull_meV_per_atom": 158, "magnetic_order": "antiferromagnetic"}, "notes_on_the_results": {"notes": ["The conductivity would be 3% higher without four-phonon scattering, and unchanged in the relaxation-time approximation.", "Our own correction for the longest sound waves, which phono3py's mesh samples poorly, gives 16% of the conductivity.", "The grains' walls are taken to scatter every phonon. The conductivity in grains includes 0.44 W/(m K) of tunnelling, which was calculated again with the walls' scattering added to the modes' widths. The values by axis within one grain include tunnelling.", "Tunnelling isn't calculated again for the mean values without four-phonon scattering and with one isotope of each element, but is held at 0.44 W/(m K).", "By the fitted force constants, the lowest optical mode at Γ is 82 cm⁻¹, moving the atoms mostly perpendicular to c, with 87% of its kinetic energy on Bi; and the lowest mode of the waves that double the cell, at Z, is 51 cm⁻¹, moving the atoms mostly perpendicular to c, with 71% of its kinetic energy on Bi, 14% on O and 11% on Cr. A mode can be low because its atoms are heavy, so these shares needn't show which atom is held most loosely.", "A separate calculation of its harmonic spectrum, by frozen waves, found no imaginary mode at its own wavevectors.", "The remaining notes are on the crystal's structure and ground state.", "The ground state's band edges weren't searched for again with spin–orbit coupling, so its gap with that may be too wide.", "Without a U, the gap in r²SCAN of a compound with moments on an open d shell can be several times too narrow."]}, "run_times": {"this_property": ["Drawing of randomly displaced supercells: 3 s on 4 vCPUs (AMD EPYC).", "r²SCAN single point, 44 runs (spin-polarised): from 36 s (108 atoms, 2×2×2 k-mesh) to 5.4 min (180 atoms, 2×2×2 k-mesh) on 16 vCPUs, summing to 93 min.", "PBEsol+U single point, 2 runs (36 atoms, 32 k-points, spin-polarised): 35 s each on 4 vCPUs (Intel Xeon).", "PBEsol+U single point, 2 runs (36 atoms, spin-polarised): 16 s (128 k-points) and 19 s (100 k-points) on 16 vCPUs.", "PBEsol+U search for the lowest filling of the orbitals (36 atoms, 9 k-points, spin-polarised, light settings): 2.2 min on 4 vCPUs (Intel Xeon).", "PBEsol+U relaxation (36 atoms, 75 k-points, spin-polarised, 6 steps): 22 s on 16 vCPUs (Intel Xeon).", "PBEsol+U single point with band energies, 3 runs (36 atoms, 100 k-points, spin-polarised): from 24 s (bands at 11 k-points) to 30 s (bands at 14 k-points) on 16 vCPUs (Intel Xeon), summing to 83 s.", "PBEsol+U DFPT permittivity and Born charges with their ground state (36 atoms, 100 k-points, further k-points of its own for the field's response, spin-polarised): 2.0 min on 16 vCPUs (Intel Xeon).", "phono3py and FourPhonon, phonon Boltzmann transport with three-phonon scattering and randomly sampled four-phonon processes, after a fit of force constants to given forces (18 atoms, 405 three-phonon q-points): 2.4 min on 16 vCPUs (Intel Xeon).", "Together these used 27 vCPU-hours."]}}